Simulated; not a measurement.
{"formula": "AgSO3F", "space_group": "P2_1", "property": "point defect", "of": {"defect": "Co on Ag's site", "site_is_one_of": [["Ag", "2a", 0.2074, 0, 0.1942], ["Ag", "2a", 0.2076, 0.5253, 0.2227]]}, "method": {"name": "r²SCAN supercell at one k-point, searched from several starting structures in PBEsol, corrected for its size, and set against HSE06's band edges", "program": "VASP 6.6.1, with our DFT code for the band edges and the permittivity, and pydefect 0.10.1 for the correction", "known_error": "Twenty-nine levels of Ti to Cu, nearly all in tetrahedral semiconductors, were 0.2 eV from measured ones on average, but both in gaps of over 3.5 eV were 0.8 too high; formation energies were 0.5 eV off for Schottky and Frenkel pairs, nearly all in halides, and a like calculation of neutral oxygen vacancies was 0.8 eV off."}, "notes": ["Charges from +4 to −2 were calculated, in a supercell of 72 atoms whose images lie 9.7 Å apart. There, at one mean-value k-point, away from Γ, VASP relaxed 35 defect structures with PBEsol, and then, with r²SCAN, the best at each charge that the defect held. A relaxation stops, often at its first step in the second functional, once it is predicted to gain under 4 meV more in the first or 8 meV in the second, and that gain is counted. One that runs out of steps may have up to 50 meV left. The size correction (after Kumagai and Oba) uses a static permittivity of 5.6 to 6.3 by axis.", "Only the nearest neighbours are listed, so longer bonds may be left out.", "The remaining notes are on the crystal's structure and ground state.", "r²SCAN puts Cu's and Ag's filled d levels too high, so such a compound's gap is typically 0.8 to 1.5 eV too narrow, and can close."], "caution": "Some of these results are doubtful; see the notes after them.", "values": {"stable_charges": null, "transition_levels": null, "formation_energy_with_fermi_level_at_valence_band_top_eV": null, "formation_energy_with_fermi_level_in_mid_gap_eV": null}, "structure": {"cell": {"a": 5.402, "b": 8.205, "c": 7.57, "beta": 94.94}, "sites": [["Ag", "2a", 0.2074, 0, 0.1942], ["Ag", "2a", 0.2076, 0.5253, 0.2227], ["S", "2a", 0.2742, 0.2844, 0.6511], ["S", "2a", 0.3231, 0.7619, 0.8228], ["O", "2a", 0.0593, 0.2676, 0.7523], ["O", "2a", 0.2156, 0.6151, 0.8896], ["O", "2a", 0.2201, 0.9144, 0.8791], ["O", "2a", 0.2632, 0.4164, 0.5261], ["O", "2a", 0.4067, 0.2599, 0.1705], ["O", "2a", 0.488, 0.7646, 0.2457], ["F", "2a", 0.2396, 0.7582, 0.6177], ["F", "2a", 0.2587, 0.1233, 0.5315]], "relaxed_in": "r²SCAN", "starting_structure": "a calculated one from the Materials Project"}, "ground_state": {"method": "r²SCAN", "program": "our DFT code", "energy_above_hull_meV_per_atom": 0, "magnetic_order": "none"}, "notes_on_the_results": {"notes": ["The band edges are HSE06's, by our DFT code, 4.4 eV apart. Aligned by the mean electrostatic potential, HSE06's valence-band top lies 0.96 eV below r²SCAN's, and its conduction-band bottom 0.57 eV above r²SCAN's, whose gap is 2.86 eV with the supercell's settings. Unless it is said below, a deep level stays put while those edges move, so its depth changes by that edge's shift.", "The defect's levels aren't settled, since at a charge of +3 a run didn't finish or didn't settle, and at a charge of +4, 0 and −2 the whole cell rearranged. Started from the same rearrangement, the perfect supercell gains nothing that matters in PBEsol, so the rearrangement is the defect's own, and reaches too far for this cell.", "The study goes on without counting those runs of the defect, so none of the numbers below is settled. That leaves no calculated state at a charge of +4, +3 and −2, though one there may be stable. It may lie far lower, so any formation energy below may be far too high, and any charge beyond those that were calculated is a guess. As the Fermi level rises through the gap, the defect's charge goes from +1 to −1. (+1/−1) isn't settled: at a charge of 0, a state that holds its electron may be missing. Whatever that state's energy, the charges +1 and −1 cross 3.65 eV above the valence-band top and 0.74 eV below the conduction-band bottom, so the donor level is at least that deep. The charge of −1 may not be stable at all, since the state at a charge of 0 may lie lower.", "At a charge of +1, with three unpaired electrons and 93% of the atoms' spin on one Co, it has 5 O at 1.99 to 2.08 Å and 1 F at 2.89 Å, where Ag had 5 O at 2.40 to 2.50 Å and 1 F at 2.74 Å, and lies 0.3 Å off the site, and 2 O atoms have moved 0.7 to 0.8 Å towards the defect's site. At a charge of −1, with one unpaired electron and 75% of the atoms' spin on one Co, it has 5 O at 1.99 to 2.29 Å, where Ag had 5 O at 2.40 to 2.50 Å and 1 F at 2.74 Å (of which 1 F is now 2.98 Å away), and lies 0.5 Å off the site, and 2 O atoms have moved 0.9 to 1.2 Å towards the defect's site.", "Formation energy, not settled: 1.62 eV with the Fermi level in mid-gap (−0.58 eV at the valence-band top and 2.33 eV at the conduction-band bottom), under the conditions of growth that favour the defect most, with chemical potentials, counted from the elements at 0 K, of −1.86 eV for Co and −0.10 eV for Ag, in equilibrium with solid Ag₂S from the Materials Project, solid CoF₂ from the Materials Project, solid Ag₃SO₄ from our own calculations and solid CoS₂O₆F₂ (structure by analogy). Where the energy is below zero, the defect would form until it had moved the Fermi level.", "At a charge of +4, +3, 0, −1 and −2 at least one starting structure didn't settle, or rearranged the whole cell, and is left out. It didn't settle on every site, so a lower one may have been missed. Where Co has a partly filled d or f shell, its levels are less sure, since r²SCAN misplaces such a shell. At a charge of +2 a state with two unpaired electrons lay lowest in PBEsol, but had some of its charge in a band. So the one that was kept, with no unpaired electrons, may be an excited state, and that charge more stable than it seems.", "These further numbers aren't settled. States at a charge of 0 and −2 aren't counted, since the whole cell rearranged. If they are counted, then by r²SCAN's own states, at +2, +1, 0, −1 and −2, (+1/−2) lies 1.01 eV below the conduction-band bottom, (+1/0) lies 0.21 eV inside the conduction band and the uncounted state at a charge of 0 misses being stable by 1.22 eV."]}, "run_times": {"this_property": ["Our DFT code, r²SCAN single point (24 atoms, 36 k-points): 24 s on 4 vCPUs (Intel Xeon 6975P-C).", "Our DFT code, HSE06 single point with band energies (24 atoms, 36 k-points, bands at 1 k-point): 2.5 min on 16 vCPUs (AMD EPYC).", "Our DFT code, r²SCAN single point with band energies (24 atoms, 60 k-points, bands at 4 k-points): 18 s on 4 vCPUs (AMD EPYC 9R45).", "Our DFT code, r²SCAN DFPT Γ-point phonons, permittivity and Born charges with their ground state (24 atoms, 36 k-points, further k-points of its own for the field's response): 7 s on one H100 GPU.", "pydefect, finite-size charge corrections, 29 runs: 2 to 3 s each on 4 vCPUs, summing to 68 s.", "Its runs, timed or not, include those on the perfect crystal, and any on an element, but not those behind its hull of competing phases."]}}